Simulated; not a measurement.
{"formula": "Hg2Cd3SeS4", "space_group": "I-4m2", "property": "barrier to an ion's migration", "of": {"ion": "Cd", "charge": 2, "mechanism": "interstitial", "path": "the easiest"}, "method": {"name": "HSE06 in a supercell, on paths from nudged elastic bands in the learned potential PET-MAD", "program": "The DFT code, with UPET 0.3.1 and ASE 3.30 for the paths", "known_error": "In our tests on 21 barriers of charged defects in insulators, nearly all of them vacancies, HSE06 missed the measured one by 0.16 eV on average and was too low in 17, where r²SCAN missed by 0.13 eV."}, "notes": ["The barrier is the least energy, above the lowest form of one isolated interstitial, at which the hops that were found join into an endless path. The energy to make the interstitial, its binding to other defects, and zero-point motion are left out.", "The potential's own figures and the hops' lengths come from structures that the learned potential PET-MAD relaxed and DFT didn't. The potential was trained on r²SCAN, and has no notion of charge.", "HSE06 samples the supercell's whole zone with a mesh of 4 k-points.", "The search follows a limited number of forms and hops, and can miss a lower path.", "Fixed settings of the search for hops, unless a run says otherwise: BFGS relaxes the defect's forms to 0.015 eV/Å or for 150 steps, whichever comes first. Each hop is first relaxed halfway along, in up to 5 of the roomiest ways past the atoms in between. Only hops that may bear on a barrier, and a few more, get a band, by one of those ways. Another way gets one only if its middle lies below that band's top, so a lower way can be missed. A band starts with 5 to 9 images between its ends, and has springs of 1 eV/Å² and the improved tangent. FIRE moves it to 0.3 eV/Å or for 25 steps, and then, with its top image climbing and looser limits for the others, to 0.04 eV/Å or for 80 steps. A band that passes a resting place is split there. A top image that hasn't settled is then moved on its own, by BFGS. A hop is given up if its ends relax to other places, if over 0.12 eV/Å is left on its top image, or if an atom jumps over 2.2 Å between images. In a larger cell BFGS relaxes each form and saddle to 0.01 eV/Å or for 110 steps, with a saddle kept from moving along its unstable mode, or along its band if none is found. It counts as lost there if its fastest atom's distance to one of its 4 nearest neighbours changes by over 0.3 Å. Any band still running 120 minutes into the search is stopped, and so is any relaxation at 180 minutes.", "Fixed settings of the denser bands in PET-MAD: up to 12 hops that still have no saddle, and may decide the easiest path or the barrier that was asked for, get such bands from two starts, and keep the lower. Those have 7 to 35 images between their ends, whatever number the run has set, and springs of 5 eV/Å². FIRE moves them whole for up to 250 steps, and only then do their top images climb, by BFGS. They are given up 220 minutes into the search, and in this potential the search's other two limits on time are 180 minutes longer than usual.", "Fixed settings of DFT's correction of a hop: it takes up to 10 quasi-Newton steps, which start from the potential's force constants and move no atom over 0.2 Å. They end once the next is predicted to change the energy by under 0.02 eV, or 0.06 after the last that is allowed, and that change is added. A saddle whose first forces reach 0.15 eV/Å (rms) is also tested by a step off it, if any step is left. HSE06 takes its own such steps after the semilocal functional's, from that one's geometry and force constants wherever it has settled the cell.", "The values leave out spin–orbit coupling."], "caution": "The crystal's structure or ground state is in some doubt; see the notes after the results.", "structure": {"cell": {"a": 4.186, "c": 29.56}, "sites": [["Hg", "4e", 0, 0, 0.1953], ["Cd", "2a", 0, 0, 0], ["Cd", "4e", 0, 0, 0.4029], ["Se", "2c", 0, 0.5, 0.25], ["S", "4f", 0, 0.5, 0.0486], ["S", "4f", 0, 0.5, 0.6455]], "relaxed_in": "r²SCAN+rVV10", "starting_structure": "a calculated one, made by putting other elements into a structure from the Materials Project or the Crystallography Open Database and relaxing it with the learned potential PET-OMat"}, "values": {"barrier_eV": 0.16, "path_crosses_the_crystal": "in the ab plane", "hops_calculated_in_DFT": [{"between": "form B and form A", "length_Å": 2.37, "saddle_above_the_lowest_form_eV": 0.16}, {"between": "form B and form C", "length_Å": 2.52, "saddle_above_the_lowest_form_eV": 0.43}], "energy_above_the_lowest_form_eV": {"form B": 0.0, "form A": 0.05, "form C": 0.17}, "neighbours_of_the_moving_ion": {"at_the_limiting_saddle": "1 S at 2.43 Å and 2 Se at 2.53 to 2.68 Å", "nearest_other_atom_there": "Hg at 3.18 Å", "nearest_S_there_had_they_not_moved": "2.28 Å"}, "by_the_learned_potential_alone": {"barrier_without_size_correction_eV": 0.29, "energies_along_the_limiting_hop_without_size_correction_eV": [0.2, 0.22, 0.29, 0.23, 0.14, 0.12, 0.0], "limiting_hop_bows_by_Å": 0.5}}, "ground_state": {"method": "r²SCAN+rVV10", "program": "dft", "energy_above_hull_meV_per_atom": 20, "magnetic_order": "none"}, "notes_on_the_results": {"notes": ["The supercell has 90 atoms and repeats every 12.6 Å, with the crystal's lattice held. The interstitial is made by adding Cd²⁺, against a uniform background charge, so no polaron goes with it. The lattice is r²SCAN+rVV10's, and HSE06's own could give another barrier. Nothing is added to HSE06 for the dispersion forces that the ground state's method has. The potential has no notion of charge, so its own energies may be those of another charge.", "As the potential relaxes it in this supercell, without DFT, the interstitial can rest in several forms. Form A is at (0.50, 0.00, 0.24), with 4 Se at 2.79 to 2.86 Å, 2 S at 2.83 to 3.03 Å and 4 Hg at 3.06 to 3.45 Å (3 atoms of Hg have moved up to 1.2 Å). Form B, which is 0.17 eV higher, is at (0.50, 0.50, 0.20), with 2 S at 2.59 Å and 2 Se at 2.61 to 2.66 Å. Form C, which is 0.21 eV higher, is at (0.30, 0.50, 0.33), with 2 S at 2.46 Å, 1 Se at 2.68 Å and 1 Hg at 2.95 Å (1 atom of Hg has moved 2.1 Å). Form D, which is 0.33 eV higher, is at (0.00, 0.00, 0.14), with 2 S at 2.36 Å and 1 Hg at 3.01 Å (1 atom of Hg has moved 1.5 Å).", "The potential's figures are counted from its own lowest form, which it puts 0.17 eV below the one that is lowest in HSE06.", "The barrier isn't corrected for the strain between the defect and its periodic copies, which is often worth 0.1 eV. The potential's correction, from a cell of 180 atoms (17.2 Å), wasn't applied, since the potential misses HSE06's energy for a form or saddle here by over 0.2 eV. With the larger cell's energies, the potential's own barrier would go from 0.29 to 0.37 eV. No elastic band was run there, and its forms and saddles were only relaxed again, so one of them may have turned into another.", "For comparison, r²SCAN+rVV10 by the DFT code puts the limiting saddle 0.09 eV above the same form of the interstitial, in the same supercell, where HSE06 has 0.16. r²SCAN+rVV10's forces were already small for the interstitial and the saddle, which it left as the potential had relaxed them.", "On the interstitial as the potential had relaxed it, HSE06 found forces of 0.07 eV/Å (rms), and took 1 step, which moved atoms by up to 0.09 Å. On the saddle as the potential had relaxed it, HSE06 found forces of 0.07 eV/Å (rms), and took 1 step, which moved atoms by up to 0.17 Å.", "Of 7 candidate hops, the potential has a finished band for 6. The search dropped 1 of the 7 beforehand, for lying over about 5 eV halfway or for sliding to another resting place. With no correction for the cell's size, it has the limiting hop's top at 0.29 eV. The lowest hops that this calculation left to the potential are one from form C to form C, of 2.47 Å along a, with its top at 0.56 eV; one from form C to form C, of 1.72 Å along a, at 0.61 eV.", "In the supercell the potential has 0.29 eV for the saddle that limits its own easiest path, and on the same structures, with no atom moved, a second potential, PET-OMat, has 0.20 eV.", "The remaining notes are on the crystal's structure and ground state.", "In r²SCAN+rVV10, a gap as narrow as this crystal's is often half the real one, or less."]}, "run_times": {"this_property": ["HSE06 single point (10 atoms, 49 k-points): 30 s on 16 vCPUs (AMD EPYC).", "HSE06 single point, 10 runs (91 atoms, 4 k-points, charged cell): 2.3 to 3.1 min each on 32 vCPUs (AMD EPYC), summing to 28 min.", "The learned potential PET-MAD, relaxations and nudged elastic bands for an interstitial's hops, then single points of the smaller cell in PET-OMat (91 atoms, at least 6 paths, minima and saddles relaxed again with 181 atoms): 26 min on 16 vCPUs (AMD EPYC).", "The learned potential PET-MAD, finite-difference Hessian to precondition DFT's steps, 5 runs (91 atoms): 86 to 99 s each on 4 vCPUs (AMD EPYC), summing to 7.8 min.", "r²SCAN+rVV10 single point, 5 runs (91 atoms, 4 k-points, charged cell): 36 to 44 s each on 16 vCPUs (AMD EPYC), summing to 3.3 min.", "Together these used 24 vCPU-hours."]}}